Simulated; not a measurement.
{"defect": "one of the stack's own Si–Si bonds", "passivant": "OH", "place": "1.0 Å into the Si from interface 1, Si(001) under Si₄O₅N₂", "stack": "Si₄O₅N₂ on Si(001)", "series": ["the passivants of one bond (at Si109–Si110, one of the stack's own Si–Si bonds) in a stack of Si₄O₅N₂ on Si(001), by the passivant"], "model": "The clean cell has 236 atoms and is 11.5 × 11.5 Å in the plane. It repeats 18 Å of Si and 11 Å of amorphous Si₄O₅N₂, with no vacuum. In the plane the Si has r²SCAN's lattice constant (a = 5.444 Å). The film is one small, fully bonded network of about 2.4 g/cm³, which stands in for the glass. The channel's atoms with one, two and three bonds to O or N number 4, 4 and 1 at interface 1, and 4, 5 and 3 at interface 2. The cell is one of 48 networks that were annealed by switching bonds under a model of springs, with six H atoms on chosen sorts of site. The learned potential PET-MAD relaxed the lowest, and r²SCAN chose among eight for a low energy, a clean gap, a small field in the channel and a usual density. The cell was aged until 47 anneals and pushes with PET-MAD proposed nothing that r²SCAN put 0.01 eV lower. r²SCAN then relaxed its atoms and its period. A real interface has many local structures, and this is only one.", "method": "Plane-wave PAW DFT in our DFT code, with waves that fade out about a cutoff of 510 eV and end at 561, the one k-point (¼, ¼, ¼) and 0.01 eV of Gaussian smearing. The meta-GGA r²SCAN and the screened hybrid HSE06 each relaxed all the atoms, at a fixed lattice. The learned potential PET-MAD, which knows no charge, relaxed 44 starts of the bare defect and 62 with the passivant, and proposed their forms. Rough neutral single points, and then the relaxed states' orbitals, suggested which charges could be stable with the Fermi level between about -1.6 and 2.7 eV on HSE06's scale below. No charge past ±4 was tried, nor past ±2 in a cell that differs from the clean one only by an O atom or an added H. r²SCAN relaxed the likeliest forms, and any that were built by rule, with the charge +2, +1 or 0 when bare and +1, 0 or −1 with the passivant. In each charge that the bare defect or the passivated one held, it also relaxed any new form among the lowest two that another learned potential found from those forms and 32 or more distortions. For the bare and the passivated defect that search had two rounds, whose starts and forms are counted together, repeats included. The second had more and other distortions, and handed up to twice as many forms to r²SCAN. HSE06 relaxed the lowest of them, and further starts. Each charge's lowest state was then solved again with a free spin and a search for lower electronic states. A charge counts only if it stays at the defect, and its periodic images are removed by this study's own solution of Komsa and Pasquarello's model for layered dielectrics. The single points are only of the charges that HSE06 holds. So small a cell can't show a shallow level. A layer's band edges are calculated apart, in the same functional on a k-mesh, and lined up by the potential at its inner atoms. They are the bulk material's, and lack a thin layer's confinement, though a monolayer's are those of the lone sheet. A crystal's have r²SCAN's shift from spin–orbit coupling, which nothing else has, and a glass's lie in the tails of its bands. No energy has vibrations or temperature.", "known_errors": "Against 10 measured activation energies of H₂'s reaction with dangling bonds and of the H's loss, with zero-point terms, HSE06 was 0.35 eV off on average (16% of their size). That missed our marks, but beat predicting no change between like cases. The others' mean misses were: HISS 0.36 eV (17%), r²SCAN 0.39 eV (18%). At the Si and Ge of a channel, its barriers counted from H₂ in the gas were on average 0.33 eV too low (21%), and its energies to free an H atom 0.48 eV too high (18%). Some of the measured barriers count from H₂ dissolved in the oxide, which could move that first error by 0.1 eV (6%) either way. Those are all in Si, SiGe, SiC or SiO₂, and no other material's, passivant's or step's energy was checked. r²SCAN's anharmonic X–H stretches were on average 2.6% from 12 measured ones, some of them on free surfaces. That failed our check, as it did no better between like cases than predicting no change. Against 10 measured levels of dangling bonds at Si and SiC under SiO₂, HSE06 was 0.58 eV off on average (28% of the gap). That failed our check, as it did no better between like cases than predicting no change. On Si its +1/0 levels were on average 0.31 eV too low (28%), and its 0/−1 levels 0.13 eV too high (12%). On SiC those of a C adatom over a second-layer C, which may not be the measured centre, were 2.01 eV too high (62%). Against 46 measured levels of main-group defects in bulk crystals, placed in the middle of such stacks' channels, HSE06 gave a value for 43, and was 0.13 eV off on average (7% of the gap). That missed our marks, but beat predicting no change between like cases. Against 24 measured levels of transition metals placed likewise, HSE06 was 0.18 eV off on average (13% of the gap). That passed our check. Against 9 measured levels in insulators, which are less surely assigned, HSE06 gave a value for 7, and was 0.54 eV off on average (8% of the insulator's calculated gap), mostly too low. That missed our marks, but beat predicting no change between like cases. Against 36 measured valence offsets at insulators, HSE06 was 0.73 eV off on average (36% of their size), mostly too low. That missed our marks, but beat predicting no change between like cases. HSE06's isotropic hyperfine couplings were a median of 22% from 9 measured ones. That missed our marks, but beat predicting no change between like cases. A 4×4 k-mesh moved r²SCAN's formation energies of seven defects by up to 0.03 eV (about 1%) in a stack on Si that is 12 Å wide, and a Si vacancy's by 0.18 eV (about 5%) in one of 11 Å. The search for forms had one round unless the method says two, and it can miss a lower one, above all in a glass. After one round, a harder search put some charge over 0.1 eV lower in r²SCAN in 18 of 70 random defects, by 0.55 eV on average (19% of those formation energies) and up to 1.3. After two, a third round did so in 8 of 50 others, by 0.47 eV on average (23% of those formation energies) and up to 1.0. A state with fewer than two unpaired electrons had our DFT code's light search for lower electronic states, and its standard one lowered none of 180 such states. In 139 defects, VASP's r²SCAN levels on the same structures differed by 0.02 eV on average (0.8% of the first layer's HSE06 gap). In 73 cases drawn at random, a wider search from another seed found a passivated form over 0.1 eV lower in r²SCAN for 21, by up to 3.44 eV (74% of its binding energy). In 69 cases, VASP's r²SCAN binding energy on the same structures differed by 0.03 eV on average (0.5%).", "notes": ["In each charge the search preferred forms in which each group stays whole. One with other bonds can be lower.", "At a level outside the gap of Si, one of the two charges would in time give its carrier to those bands. It stays at the defect here, since this thin cell's gap is wider or its own atoms hold it.", "With the passivant: In HSE06's charge 0 the defect's rebonding has left Si112 short of a bond, about 4 Å away and 0.9 Å into the Si from interface 1, Si(001) under Si₄O₅N₂. In charge 0 an unpaired electron is centred there. A carrier on such an atom counts as staying at the defect, but the place given and the model of the images don't follow it there. ", "With the passivant: In HSE06's charge 0 and −1 one of the stack's own H atoms has left its bond (Si112–H119), which makes another defect. Its energy and levels include that reaction."], "conventions": "Edges, levels and orbitals count from each functional's own valence edge of Si, where that layer comes nearest to the bare defect. A built-in field makes that edge vary with depth, which moves any energy that changes the charge. A binding energy is what it takes to remove the passivant, and a reaction energy is negative where passivation gives energy off. An energy at an edge or at mid-gap has the Fermi level there in Si, and each defect in its lowest held charge. Atoms keep their numbers in the clean stack, added ones follow those, and z runs across the layers. Each near atom is at its periodic image nearest the defect, so a bond may cross the cell's edge. An IAO charge is an atom's charge in our DFT code's intrinsic atomic orbitals.", "band_edges_eV": {"HSE06": {"Si": {"valence": 0.0, "conduction": 1.13}, "amorphous Si₄O₅N₂": {"valence": -2.5, "conduction": 3.51}}, "HISS": {"Si": {"valence": 0.0, "conduction": 1.41}, "amorphous Si₄O₅N₂": {"valence": -2.82, "conduction": 4.04}}, "TASK": {"Si": {"valence": 0.0, "conduction": 1.0}, "amorphous Si₄O₅N₂": {"valence": -2.38, "conduction": 4.25}}, "r²SCAN": {"Si": {"valence": 0.0, "conduction": 0.76}, "amorphous Si₄O₅N₂": {"valence": -2.1, "conduction": 2.94}}, "G₀W₀ from HSE06, in the bulk crystal, on HSE06's scale, with no like correction to the defect's levels": {"known_error": "G₀W₀'s edges aren't shown to be better than the hybrids'. It has no vertex terms or vibrations, its gap of Si is 1.41 eV, or 26% over the 1.12 measured at room temperature, and a start from r²SCAN made seven crystals' gaps 6 to 15% narrower.", "Si": {"valence": -0.55, "conduction": 0.86}}}, "binding_energy_eV": {"against a free OH radical": {"with both in charge 0": {"HSE06": 2.73, "HISS": 2.85, "r²SCAN": 2.99}, "at the valence edge": {"HSE06": 4.4, "HISS": 4.77, "r²SCAN": 4.3}, "at mid-gap": {"HSE06": 3.84, "HISS": 4.06, "r²SCAN": 3.92}, "at the conduction edge": {"HSE06": 3.6, "HISS": 3.73, "r²SCAN": 3.73}}}, "reaction_energy_at_mid-gap_eV": {"exchanging atoms with O₂ molecules and H₂ molecules": {"HSE06": -3.45, "HISS": -3.83, "r²SCAN": -3.47}, "from H₂O, giving off 1/2 H₂": {"HSE06": -0.83, "HISS": -1.08, "r²SCAN": -0.99}}, "effect on the gap of Si": {"bare, it is neutral across the gap; with the passivant, it has a deep level in the gap": ["HSE06", "HISS", "TASK", "r²SCAN"]}, "lowest_held_charges_as_the_Fermi_level_rises_through_that_gap": {"bare": {"HSE06": ["0"], "HISS": ["0"], "TASK": ["0"], "r²SCAN": ["0"]}, "passivated": {"HSE06": ["+1", "−1"], "HISS": ["+1", "−1"], "TASK": ["+1", "−1"], "r²SCAN": ["+1", "−1"]}}, "charge_transition_levels_eV": {"bare": {"+2/0": {"HSE06": -0.66, "HISS": -0.54, "TASK": -1.04, "r²SCAN": -0.81}}, "passivated": {"+1/0, which are never the lowest together in HSE06": {"HSE06": 1.67, "HISS": 1.92, "TASK": 1.36, "r²SCAN": 1.31}, "+1/−1": {"HSE06": 0.96, "HISS": 1.22, "TASK": 0.66, "r²SCAN": 0.66}, "0/−1, which are never the lowest together in HSE06": {"HSE06": 0.25, "HISS": 0.53, "TASK": -0.05, "r²SCAN": 0.02}}}, "agreement_of_the_functionals": {"spread_of_the_binding_energy_at_mid-gap": "0.22 eV, or 6% of HSE06's binding energy", "all_give_the_reaction_with_the_elements_one_sign": true}, "bare_at_mid-gap_in_HSE06": [{"charge": "0", "net_spin_moment_mu_B": 0, "atoms": [{"atom": "Si109", "bonds_angstrom": {"O222": 1.649, "Si105": 2.386, "Si100": 2.439, "Si110": 2.507}, "bond_angles_degrees": [102.0, 105.7, 106.0, 107.1, 116.7, 117.7], "iao_charge": 0.55, "iao_charge_in_the_clean_stack": 0.55}, {"atom": "Si110", "bonds_angstrom": {"O224": 1.648, "Si101": 2.339, "Si102": 2.379, "Si109": 2.507}, "bond_angles_degrees": [102.0, 104.2, 105.6, 110.6, 111.3, 122.6], "iao_charge": 0.55, "iao_charge_in_the_clean_stack": 0.55}], "distances_across_the_defect_angstrom": {"Si109–Si110": 2.51}, "largest_move_of_a_host_atom_angstrom": {"within 5 Å": 0.0, "beyond": 0.01}, "included_correction_for_periodic_images_eV": 0.0}], "passivated_in_HSE06": [{"charge": "+1", "net_spin_moment_mu_B": 0, "atoms": [{"atom": "O237", "bonds_angstrom": {"H238": 1.001, "Si110": 1.765, "Si109": 1.801}, "bond_angles_degrees": [105.8, 109.5, 140.9], "iao_charge": -0.74}, {"atom": "H238", "bonds_angstrom": {"O237": 1.001}, "iao_charge": 0.39}, {"atom": "Si109", "bonds_angstrom": {"O222": 1.62, "O237": 1.801, "Si105": 2.358, "Si100": 2.403}, "bond_angles_degrees": [93.0, 100.2, 108.4, 110.2, 114.2, 126.2], "iao_charge": 0.94, "iao_charge_in_the_clean_stack": 0.55}, {"atom": "Si110", "bonds_angstrom": {"O224": 1.62, "O237": 1.765, "Si101": 2.31, "Si102": 2.355}, "bond_angles_degrees": [99.4, 101.8, 108.0, 108.9, 117.7, 118.2], "iao_charge": 0.98, "iao_charge_in_the_clean_stack": 0.55}], "distances_across_the_defect_angstrom": {"Si109–Si110": 3.36}, "new_bonds_angstrom": {"Si109–O237": 1.8, "Si110–O237": 1.77, "O237–H238": 1.0}, "broken_bonds_angstrom": {"Si109–Si110": 3.36}, "largest_move_of_a_host_atom_angstrom": {"within 5 Å": 0.44, "beyond": 0.13}, "included_correction_for_periodic_images_eV": 0.09, "near_atoms_angstrom": {"O237": [-0.01, 0.16, 0.14], "H238": [-0.71, 0.16, 0.86], "Si109": [0.23, -1.56, -0.33], "Si110": [0.15, 1.8, -0.51], "O222": [0.53, -2.02, 1.19], "O231": [-1.85, 0.01, 2.06], "O224": [-0.15, 2.65, 0.83], "Si100": [-1.8, -1.95, -1.55], "Si101": [-1.7, 1.95, -1.88], "Si105": [2.19, -1.71, -1.63], "Si102": [2.28, 2.01, -1.49], "Si176": [-1.02, 0.23, 3.47], "O206": [-0.12, 1.62, 3.24], "N136": [-3.72, -0.06, 0.06], "Si95": [2.19, 0.19, -3.03], "Si178": [-3.34, 0.53, 1.6], "Si180": [0.44, -2.52, 2.74], "O191": [-0.15, -1.18, 3.57], "Si169": [0.33, 2.96, 2.35], "H119": [0.2, -3.82, -0.39], "N131": [-3.28, 2.15, 1.06], "O223": [1.94, 3.19, 2.22], "Si97": [2.19, -3.7, -2.93]}}, {"charge": "0", "net_spin_moment_mu_B": 1, "atoms": [{"atom": "O237", "bonds_angstrom": {"H238": 0.969, "Si110": 1.659}, "bond_angles_degrees": [112.2], "iao_charge": -0.82}, {"atom": "H238", "bonds_angstrom": {"O237": 0.969}, "iao_charge": 0.38}, {"atom": "Si109", "bonds_angstrom": {"H119": 1.542, "O222": 1.642, "Si105": 2.34, "Si100": 2.386}, "bond_angles_degrees": [94.8, 98.7, 99.3, 112.7, 114.7, 127.4], "iao_charge": 0.72, "iao_charge_in_the_clean_stack": 0.55}, {"atom": "Si110", "bonds_angstrom": {"O224": 1.63, "O237": 1.659, "Si101": 2.316, "Si102": 2.36}, "bond_angles_degrees": [104.1, 104.6, 104.9, 106.4, 116.0, 119.2], "iao_charge": 1.03, "iao_charge_in_the_clean_stack": 0.55}, {"atom": "Si112", "bonds_angstrom": {"Si103": 2.305, "Si104": 2.321, "Si118": 2.356}, "bond_angles_degrees": [115.1, 119.3, 123.9], "iao_charge": -0.12, "iao_charge_in_the_clean_stack": -0.01}, {"atom": "H119", "bonds_angstrom": {"Si109": 1.542}, "iao_charge": -0.17, "iao_charge_in_the_clean_stack": -0.1}], "distances_across_the_defect_angstrom": {"Si109–Si110": 3.96}, "new_bonds_angstrom": {"Si109–H119": 1.54, "Si110–O237": 1.66, "O237–H238": 0.97}, "broken_bonds_angstrom": {"Si109–Si110": 3.96, "Si112–H119": 2.1}, "largest_move_of_a_host_atom_angstrom": {"within 5 Å": 1.03, "beyond": 0.11}, "hirshfeld_spins": {"Si112": 0.46}, "hyperfine_couplings_MHz": [{"atom": "Si112", "isotope": "Si-29", "isotropic": -100.5, "principal_values": [-233.1, -34.8, -33.5]}, {"atom": "Si109", "isotope": "Si-29", "isotropic": -71.5, "principal_values": [-96.4, -59.2, -58.8]}, {"atom": "H119", "isotope": "H-1", "isotropic": 9.5, "principal_values": [-2.0, -1.6, 32.1]}, {"atom": "Si104", "isotope": "Si-29", "isotropic": -5.3, "principal_values": [-7.1, -6.2, -2.5]}], "localised_orbitals": [{"eV": 0.52, "spin": "up", "filling": 1.0, "share_on_the_near_atoms": 0.3, "largest_shares": {"Si112": 0.38, "H119": 0.09}}], "included_correction_for_periodic_images_eV": 0.0}, {"charge": "−1", "net_spin_moment_mu_B": 0, "atoms": [{"atom": "O237", "bonds_angstrom": {"H238": 0.968, "Si110": 1.623}, "bond_angles_degrees": [130.2], "iao_charge": -0.85}, {"atom": "H238", "bonds_angstrom": {"O237": 0.968}, "iao_charge": 0.39}, {"atom": "Si109", "bonds_angstrom": {"O222": 1.668, "Si105": 2.401, "Si100": 2.42, "Si112": 2.435}, "bond_angles_degrees": [105.0, 107.4, 108.2, 111.8, 111.9, 112.1], "iao_charge": 0.58, "iao_charge_in_the_clean_stack": 0.55}, {"atom": "Si110", "bonds_angstrom": {"O237": 1.623, "O224": 1.632, "Si102": 2.342, "Si101": 2.343}, "bond_angles_degrees": [94.0, 100.8, 109.8, 113.4, 119.8, 120.3], "iao_charge": 1.06, "iao_charge_in_the_clean_stack": 0.55}, {"atom": "Si112", "bonds_angstrom": {"Si103": 2.342, "Si104": 2.371, "Si118": 2.389, "Si109": 2.435}, "bond_angles_degrees": [100.2, 102.8, 105.3, 110.9, 115.9, 119.1], "iao_charge": -0.12, "iao_charge_in_the_clean_stack": -0.01}, {"atom": "H119", "bonds_angstrom": {"Si163": 1.516}, "iao_charge": -0.23, "iao_charge_in_the_clean_stack": -0.1}], "distances_across_the_defect_angstrom": {"Si109–Si110": 4.37}, "new_bonds_angstrom": {"Si109–Si112": 2.43, "Si110–O237": 1.62, "H119–Si163": 1.52, "O237–H238": 0.97}, "broken_bonds_angstrom": {"Si109–Si110": 4.37, "Si112–H119": 2.98}, "largest_move_of_a_host_atom_angstrom": {"within 5 Å": 2.52, "beyond": 0.27}, "included_correction_for_periodic_images_eV": 0.1}], "hydrogen's_vibrations_in_r²SCAN": {"charge": "+1", "stretches_with_only_that_bond's_atoms_moving_per_cm": [{"bond": "O237–H238", "length_angstrom": 1.007, "with_H": {"harmonic": 2930, "anharmonic_fundamental": 2484}, "with_D": {"harmonic": 2133, "anharmonic_fundamental": 1906}}]}, "higher_forms_with_the_passivant": {"charge +1": {"r²SCAN": [{"eV_higher": 0.87, "net_spin_moment_mu_B": 0, "new_bonds_angstrom": {"Si109–O237": 1.65, "Si110–Si112": 2.44, "Si118–H119": 1.65, "O237–H238": 0.97}, "broken_bonds_angstrom": {"Si109–Si110": 4.27, "Si112–Si118": 3.18}}, {"eV_higher": 0.9, "net_spin_moment_mu_B": 0, "new_bonds_angstrom": {"Si105–H119": 1.61, "Si109–Si112": 2.41, "Si109–H119": 1.63, "Si110–O237": 1.64, "O237–H238": 0.97}, "broken_bonds_angstrom": {"Si105–Si109": 3.1, "Si109–Si110": 4.55, "Si112–H119": 3.46}}]}, "charge −1": {"r²SCAN": [{"eV_higher": 1.05, "net_spin_moment_mu_B": 0, "new_bonds_angstrom": {"Si109–H119": 1.49, "Si110–O237": 1.69, "O237–H238": 0.97}, "broken_bonds_angstrom": {"Si109–Si110": 4.12, "Si112–H119": 2.67}}, {"eV_higher": 1.18, "net_spin_moment_mu_B": 0, "new_bonds_angstrom": {"Si109–O237": 1.64, "O237–H238": 0.97}, "broken_bonds_angstrom": {"Si109–Si110": 4.57}}]}}, "run_times": ["r²SCAN relaxation in our DFT code, 13 runs (236 atoms): 60 to 326 s each on 16 vCPUs (AMD EPYC, Intel Xeon).", "search of the defect's forms with the learned potential PET-MAD, 4 runs (236 to 238 atoms): 276 to 482 s each on 16 vCPUs (AMD EPYC, Intel Xeon).", "r²SCAN single point with a search for lower states in our DFT code, 3 runs (236 atoms): 93 to 426 s each on 16 vCPUs (AMD EPYC, Intel Xeon).", "r²SCAN rough single points on the proposed forms in our DFT code, 5 runs (236 to 238 atoms): 68 to 109 s each on 16 vCPUs (AMD EPYC, AMD EPYC 9755, Intel Xeon, Intel Xeon 6975P-C).", "relaxations with a learned potential, and not DFT, 10 runs (236 to 238 atoms): 3 to 15 s each on one shared H100.", "HSE06 relaxation in our DFT code (236 atoms): 245 s on 16 vCPUs (AMD EPYC).", "HSE06 single point with a search for lower states in our DFT code, 3 runs (236 atoms): 27 to 29 s each on one H200.", "HSE06 relaxation in our DFT code, 3 runs (236 atoms): 20 to 39 s each on one H200.", "HISS single point with a search for lower states in our DFT code, 3 runs (236 atoms): 41 to 48 s each on one H200.", "TASK single point with a search for lower states in our DFT code, 3 runs (236 atoms): 90 to 358 s each on 16 vCPUs (AMD EPYC, Intel Xeon).", "r²SCAN relaxation in our DFT code, 18 runs (236 to 238 atoms): 11 to 20 s each on one H100.", "r²SCAN single point with a search for lower states in our DFT code, 4 runs (238 atoms): 12 to 14 s each on one H100.", "HSE06 relaxation in our DFT code, 3 runs (238 atoms): 14 to 23 s each on one H100.", "HSE06 single point with a search for lower states in our DFT code, 3 runs (238 atoms): 31 to 35 s each on one H100.", "HISS single point with a search for lower states in our DFT code, 3 runs (238 atoms): 44 to 61 s each on one H100.", "TASK single point with a search for lower states in our DFT code, 3 runs (238 atoms): 11 to 18 s each on one H100.", "r²SCAN displacements of hydrogen in our DFT code (238 atoms): 336 s on 16 vCPUs (AMD EPYC 9755)."]}